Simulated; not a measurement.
{"formula": "Ba2ZnIn3Ga4", "space_group": "P-4m2", "property": "electric field gradients and quadrupole couplings", "method": {"name": "r²SCAN", "program": "dft", "known_error": "In our tests on 74 crystals, 83 quadrupole couplings of various elements lay typically 10% from the measured ones, and within 25% four times in five, though small ones can be far off."}, "notes": ["The gradients are for atoms at rest. Vzz is the tensor's principal value of largest size. A coupling is the size of eQVzz/h, for the isotope's tabulated quadrupole moment Q (Stone, IAEA, INDC(NDS)-0833, 2021). A site's number counts its element's sites in the structure's order.", "Spin–orbit coupling is left out, which can move the gradients at and beside In. In our tests it moved some heavy elements' by next to nothing, and Bi's in Bi₂Se₃ by over half."], "caution": "Some of these results are doubtful; see the notes after them.", "structure": {"cell": {"a": 4.71, "c": 11.353}, "sites": [["Ba", "2g", 0, 0.5, 0.2473], ["Zn", "1a", 0, 0, 0], ["In", "1b", 0.5, 0.5, 0], ["In", "2g", 0, 0.5, 0.6322], ["Ga", "1c", 0.5, 0.5, 0.5], ["Ga", "1d", 0, 0, 0.5], ["Ga", "2g", 0, 0.5, 0.8737]], "relaxed_in": "r²SCAN", "starting_structure": "a calculated one from the Alexandria database"}, "values": {"sites": {"Ba": {"Vzz_1e21_V_per_m2": 3.49, "asymmetry": 0.5, "isotope": "137Ba", "quadrupole_coupling_size_MHz": 19.9, "highest_NQR_line_MHz": 10.4}, "Zn": {"Vzz_1e21_V_per_m2": -3.25, "asymmetry": 0.0, "isotope": "67Zn", "quadrupole_coupling_size_MHz": 9.58, "highest_NQR_line_MHz": 2.87}, "In1": {"Vzz_1e21_V_per_m2": -7.78, "asymmetry": 0.0, "isotope": "115In", "quadrupole_coupling_size_MHz": 145, "highest_NQR_line_MHz": 24.2}, "In2": {"Vzz_1e21_V_per_m2": -2.36, "asymmetry": 0.1, "isotope": "115In", "quadrupole_coupling_size_MHz": 44.1, "highest_NQR_line_MHz": 7.34}, "Ga1": {"Vzz_1e21_V_per_m2": -6.12, "asymmetry": 0.0, "Vzz_axis": "along c", "isotope": "69Ga", "quadrupole_coupling_size_MHz": 25.3, "highest_NQR_line_MHz": 12.7}, "Ga2": {"Vzz_1e21_V_per_m2": -6.4, "asymmetry": 0.0, "Vzz_axis": "along c", "isotope": "69Ga", "quadrupole_coupling_size_MHz": 26.5, "highest_NQR_line_MHz": 13.2}, "Ga3": {"Vzz_1e21_V_per_m2": 0.4, "asymmetry": 0.7, "Vzz_axis": "along c (towards a neighbouring In)", "isotope": "69Ga", "quadrupole_coupling_size_MHz": 1.65, "highest_NQR_line_MHz": 0.887}}}, "ground_state": {"method": "r²SCAN", "program": "dft", "energy_above_hull_meV_per_atom": 41, "magnetic_order": "none"}, "notes_on_the_results": {"notes": ["At Ga3, a coarser mesh of k-points changes the gradient by 23%.", "By Löwdin's projections, Ga1's p orbital along the axis of Vzz holds 0.78 electrons, and the two across it 0.62 each on average; Ga2's p orbital along the axis of Vzz holds 0.78 electrons, and the two across it 0.61 each on average; Ga3's p orbital along the axis of Vzz holds 0.78 electrons, and the two across it 0.85 each on average. These counts move charge from anions to cations, so they compare only between sites with like neighbours, and to about 0.03 electron. In our tests an imbalance of under 0.2 electron followed the gradient poorly.", "At Ba, Zn, In1 and In2, a coarser mesh of k-points may change the gradient by up to a quarter, or by 0.04 × 10²¹ V/m² where it is small."]}, "run_times": {"this_property": ["r²SCAN single point with electric field gradients (10 atoms, 1,568 k-points): 37 s on 16 vCPUs (AMD EPYC).", "r²SCAN single point with electric field gradients (10 atoms, 726 k-points): 38 s on 4 vCPUs (AMD EPYC).", "r²SCAN single point (10 atoms, 384 k-points): 51 s on 4 vCPUs (AMD EPYC).", "Together these used 16 vCPU-minutes."]}}